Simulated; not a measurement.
{"film": "amorphous In–Zn oxide (In:Zn = 5:1)", "defect": "one added H", "method": "Plane-wave PAW DFT in VASP 6.6.1, with the potentials In_d, Ga_d_GW, Zn, O and H, at 450 eV, in a periodic amorphous cell of about 72 metal atoms, made self-consistent at the one k-point (¼, ¼, ¼). Each run begins with a rough one in PBEsol, which in a charged cell gives a BRMIX warning, as it starts from neutral atoms. Every run is a single point at a structure that r²SCAN relaxed in our DFT code, in a cell that a learned potential had quenched. A defect's structure is a minimum from a search about one site. It needn't be the lowest there, nor its charge the stable one. The cell has one defect for about 100 O, and a uniform background cancels any charge. Its O are matched to the perfect film's by the least movement, which also names any vacant site, and a distance from the defect is from the nearest of that site and its H. r²SCAN and LAK are meta-GGAs, and HSE06 is a screened hybrid. A quadrupole coupling, as NMR sees it, is C_Q = eQV_zz/h, where V_zz is the largest principal value in size of the electric field gradient at the nucleus, with the atoms at rest and no spin. η is that tensor's asymmetry, from 0 to 1, and near 1 the sign of C_Q means little. Q is 2.85783 for ²H, −25.58 for ¹⁷O, 772 for ¹¹⁵In, 107 for ⁷¹Ga and 122 for ⁶⁷Zn, in mb (Pyykkö, Mol. Phys. 116, 1328, 2018), the last good to 8%. The cores are frozen, so their polarisation is left out. The atoms described are any H, any hydroxyl's O, the nearest metal to any H on metal and, where electrons are trapped, the nearby metal or pair of metals whose spheres gain most s electrons in r²SCAN. Beside an H, those must also match the metals that hold the electrons in our DFT code. If that leaves no O or no metal, the most changed one is added, which is that within 4 Å whose 1s level the defect moves most, up or down. In, Ga and Zn count as bonded to O within 2.65, 2.35 and 2.5 Å, and to H within 2.45, 2.2 and 2.25, and H to O within 1.3.", "film's_making": "The film is modelled by 7 cubic, periodic and stoichiometric cells of 174 atoms, with no surface and no hydrogen of their own. A learned potential cooled each from a melt, at 30 K/ps from 1,900 to 700 K, at no pressure. Most compositions were cooled more slowly, but those like this one then tend to crystallise. 1 more of this film's cells was dropped for beginning to crystallise. r²SCAN relaxed the cells to zero pressure, though a cube keeps a shear stress of about 1 GPa, and aged them: it put a vacancy (neutral, and +2) or a proton at each O, or a hydride beside each metal atom, relaxed, undid that and relaxed again, and kept any form that was over 0.04 eV lower with no O–O or metal–metal bond. A wider search can still find lower ones. A sputtered or ALD film isn't made so, and its structure may differ.", "known_errors": "Against PySCF's r²SCAN with all electrons in 11 small molecules, the gradients at In, Ga and Zn were on average 10 to 12% too small with the usual potentials, and 2 to 4% with semicore ones, which free the next s and p shells. With either they were about 4% too small at O, and 3% too large at H. In four cells of amorphous InGaZnO₄, semicore potentials raised In's by 10%, Ga's by 9% and Zn's by 4%. No value here is corrected for that. In five defects' cells with the usual potentials, a cutoff of 600 eV or four k-points moved an element's in r²SCAN by under 1% on average. No larger cell was tried, and no second code has repeated a film.", "lab_check": "Against seven measured couplings of Zn, Ga and O in crystalline oxides and hydroxides, r²SCAN's median miss was 20%, which misses our bar of 15%, LAK's 20% and HSE06's 18%. r²SCAN's were 20 to 26% too small at three Ga, 43% at the one Zn, and up to 17% too large at three O. With semicore potentials, which we tried afterwards, its median miss was 18%. We found none at In or H, or in a film.", "series": "Quadrupole couplings: added H atoms in amorphous In–Zn oxide (In:Zn = 5:1)", "cell": {"name": "cell 5, site 113", "atoms_with_no_defect": "In60 Zn12 O102", "side_Å": 13.24, "film's_density_g/cm³": 6.63}, "charge": "+1", "hydrogen_is": "a hydroxyl", "atoms_within_4_Å_of_the_defect_or_described_below,_by_their_numbers_in_this_cell,_xyz_in_Å": "H 174: 0.00 0.00 0.00; O 76: 0.70 0.43 0.52; O 88: -0.01 -2.11 -0.13; Zn 69: -1.81 -1.40 0.47; Zn 68: -0.57 1.48 1.72; O 141: -1.94 -0.54 -1.32; In 37: 1.66 1.44 -1.24; In 23: 1.50 -1.68 1.25; O 81: -1.89 -0.03 1.85; In 20: -0.08 -1.50 -2.24; O 157: -0.51 2.06 -1.76; O 132: 1.56 -0.25 -2.48; In 44: -2.57 1.70 -1.13; O 109: -1.37 2.92 0.61; O 80: 3.06 -1.67 -0.29; O 113: 1.69 3.07 -0.03; O 96: 0.17 -1.96 3.02; O 102: 0.04 1.08 3.56; O 149: 2.90 -0.52 2.29; Zn 65: 3.90 0.06 0.75", "about_this_form": ["The perfect film here is a lower form of the cell, to which the search for this defect led."], "nuclei": [{"nucleus": "²H of atom 174", "is": "a hydroxyl's H", "neighbours_(and_how_many_O_each_metal_has)": "nearest O at 0.969 and 2.11 Å; its O has Zn at 2.04 Å (4 O), In at 2.25 Å (6 O), In at 2.37 Å (6 O)", "C_Q_MHz": {"r²SCAN": 0.289, "LAK": 0.288, "HSE06": 0.291}, "η": {"r²SCAN": 0.05, "LAK": 0.05, "HSE06": 0.05}}, {"nucleus": "¹⁷O of atom 76", "is": "a hydroxyl's O", "neighbours_(and_how_many_O_each_metal_has)": "Zn at 2.04 Å (4 O), In at 2.25 Å (6 O), In at 2.37 Å (6 O); H at 0.969 Å", "from_the_defect_Å": 0.97, "in_the_perfect_film": "Zn at 1.91 Å (4 O), In at 2.11 Å (6 O), In at 2.15 Å (6 O)", "moved_from_there_Å": 0.26, "in_the_perfect_film_in_r²SCAN": {"C_Q_MHz": 4.29, "η": 0.19}, "C_Q_MHz": {"r²SCAN": -6.02, "LAK": -6.44, "HSE06": -5.98}, "η": {"r²SCAN": 0.31, "LAK": 0.28, "HSE06": 0.3}}, {"nucleus": "⁶⁷Zn of atom 68", "is": "the most changed metal within 4 Å", "neighbours": "O at 1.98, 1.98, 2.00 and 2.04 Å; nearest metal In at 3.10 Å", "from_the_defect_Å": 2.34, "in_the_perfect_film": "O at 1.91, 2.00, 2.02 and 2.06 Å; nearest metal In at 3.11 Å", "moved_from_there_Å": 0.22, "in_the_perfect_film_in_r²SCAN": {"C_Q_MHz": 14.9, "η": 0.69}, "C_Q_MHz": {"r²SCAN": -16.5, "LAK": -16.9, "HSE06": -17.3}, "η": {"r²SCAN": 0.24, "LAK": 0.24, "HSE06": 0.24}}], "other_atoms_within_4_Å": {"columns": "the atom (and its neighbours), its distance from the defect in Å, C_Q in MHz in the perfect film in r²SCAN, the same here in r²SCAN, LAK and HSE06, and η here in r²SCAN", "rows": ["O 88 (In3Zn) 2.11 1.91 1.95 1.84 2.05 0.78", "Zn 69 (4 O) 2.34 14.5 16.9 17.3 17.2 0.58", "O 141 (In3Zn) 2.40 1.14 1.05 0.91 1.19 0.88", "In 37 (6 O) 2.53 -227 -275 -275 -288 0.16", "In 23 (6 O) 2.57 -175 -235 -235 -245 0.77", "O 81 (In2Zn2) 2.64 -0.99 -0.98 -0.93 -1.00 0.58", "In 20 (5 O) 2.69 184 -161 -159 -170 0.77", "O 157 (In4) 2.76 -2.48 -2.56 -2.42 -2.68 0.93", "O 132 (In3Zn) 2.94 2.72 2.77 2.61 2.93 0.93", "In 44 (6 O) 3.28 -177 -148 -147 -156 0.73", "O 109 (In3Zn) 3.28 -3.11 -3.00 -2.97 -3.01 0.62", "O 80 (In2Zn2) 3.49 3.63 3.82 3.56 4.04 0.15", "O 113 (In3) 3.51 -3.90 4.39 4.02 4.65 0.97", "O 96 (In3) 3.61 4.71 4.84 4.48 5.17 0.61", "O 102 (In2Zn2) 3.72 1.28 1.56 1.48 1.66 0.52", "O 149 (In2Zn2) 3.73 -1.82 -1.51 -1.44 -1.49 0.10", "Zn 65 (5 O) 3.97 -23.2 -20.6 -20.9 -21.4 0.25"]}, "run_times": ["r²SCAN ground state, with core levels and field gradients, in VASP, 2 runs (174 to 175 atoms): 499 to 751 s each on 16 vCPUs (AMD EPYC, Intel Xeon).", "LAK ground state, with core levels and field gradients, in VASP (175 atoms): 665 s on 16 vCPUs (Intel Xeon).", "HSE06 ground state, with core levels and field gradients, in VASP (175 atoms): 2,799 s on 16 vCPUs (AMD EPYC)."]}